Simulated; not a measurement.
{"subject": "Diffusion of one Co adatom on Cu(100) with Zr in a quarter of its top layer", "series": ["Adatoms on Cu(100) with Zr in a quarter of its top layer, in which the adatom changes", "Co adatoms on Cu(100), with a solute in a quarter of its top layer, in which the solute changes"], "substrate": "The cell has Cu₇₆Zr₄ and one adatom, in 10.07 × 10.07 Å at 90°, and is 22.6 Å high. It was cut from the fcc crystal (a = 3.561 Å in r²SCAN+rVV10), with close-packed rows along x, and its lowest 32 atoms are held. The added element's arrangement is a chosen model, p(2×2), and wasn't compared with others, such as mixed, clustered or misfitted ones. The clean slab was relaxed in each semilocal method, also from one random shake, which found nothing lower by over 0.02 eV. The lowest site's slab was also relaxed without its adatom. It ended under that clean slab, by 0.25 eV in r²SCAN+rVV10 (with atoms moved by up to 1.4 Å), 0.33 eV in PBEsol (with atoms moved by up to 1.4 Å) and 0.42 eV in RPBE (with atoms moved by up to 1.4 Å). So there adsorption energies count from that reconstructed layer, which this cell's size may select, and whose arrangement the site may or may not share. The clean surface's other values, the changes from it and the names of places are of the first structure. No other reconstruction was tried, whatever the real face does.", "method": {"r²SCAN+rVV10": "Plane-wave PAW in the DFT code, with a cutoff of 510 eV (the middle of a smooth one), 3 × 3 k-points centred on Γ, Gaussian smearing of 0.15 eV extrapolated to zero, and a dipole correction. Spin is collinear, with a free moment. Each site and saddle is converged to 0.03 eV/Å on DFT's own forces, and each saddle's DFT curvature along its path is negative or nearly zero, unless a doubt says otherwise. Forces had an SCF tolerance of 1e-6 eV an atom, which is looser than the default. Each energy had the default, and the program's search for lower electronic states.", "PBEsol": "Converged in the same way at its own lattice constant (+0.1%), with a cutoff of 420 eV. r²SCAN+rVV10's points didn't give its barriers, so it had a search of its own, from those paths.", "RPBE": "Converged in the same way at its own lattice constant (+3.2%), with a cutoff of 420 eV. r²SCAN+rVV10's points didn't give its barriers, so it had a search of its own, from those paths.", "search": "The learned potential PET-OMat-S v1.0.0, corrected to this case's 133 r²SCAN+rVV10 points, proposed the structures. From 9 unlike places it found 7 sites and traced 56 paths between sites, and 6 exchanges with one surface atom, of which DFT followed the lowest if it came within about 0.6 eV of the hops. Every energy here is DFT's, but which sites a saddle joins, and the stability of each point in other directions, rest on that corrected potential.", "left_out": "The energies have no zero-point or thermal part, and no spin–orbit coupling. The cell is neutral, and the surface has no defects but those named."}, "known_errors": ["No measurement on a strained, capped, alloyed or partly covered metal was compared. Against 87 measured barriers on flat faces, mostly of metals, r²SCAN+rVV10's median error is 26% (0.08 eV), more often too high than too low, which misses our mark of 20%. Between cases that share an adatom or a substrate and differ by over 0.1 eV, it has the right order in 169 of 186 pairs, with a mean error of 47% of the mean difference. The measurements have errors too, and those of different laboratories sometimes differ severalfold. On the 67 that all three have, the median errors are 25% in r²SCAN+rVV10, 26% in PBEsol and 19% in RPBE.", "Against 26 measured adsorption energies of metal atoms, nearly all on metals, r²SCAN+rVV10's median error is 26% (0.53 eV; always guessing the measured median gives 15%), and it binds too strongly in 21. That misses our mark of 10%.", "A harder search from other starts, begun on another potential, was made for 24 random cases of this sort. It changed none of 31 barriers by over 0.03 eV, and 2 more had a value in only one of the searches. Rearranged structures are only met by chance, and it met one over 0.1 eV below the usual search's lowest in 1 of those cases. In one its lowest site was 1.6 eV (20%) higher.", "In 15 random cases on flat metals, two more layers with a finer k-mesh and more vacuum changed barriers by a mean of 0.01 eV (2% of their mean size) and at most 0.03 eV, and adsorption energies by a mean of 0.04 eV (1% or less of their mean size) and at most 0.14 eV. In 1 case the larger cell gave no barrier. In one more the two cells' lowest sites were unlike structures, 2.8 eV apart.", "In 11 random cases on flat metals, a wider cell changed barriers by a mean of 0.01 eV (3% of their mean size) and at most 0.07 eV, and adsorption energies by a mean of 0.04 eV (1% of their mean size) and at most 0.11 eV. In one more the two cells' lowest sites were unlike structures, 1.1 eV apart."], "meanings": "An adsorption energy is from the clean slab and the free atom, and is negative where the atom binds. A barrier for hopping is the highest saddle on the lowest route that was found from the adatom's lowest site to a copy of it, less that site's energy. A structure counts as rearranged, and not as a site, if an atom of the slab has left its place, or if the adatom lies over 2 Å below where it would touch the slab from above (by covalent radii).", "doubts": ["Some of these results are doubtful; see the notes after them."], "energies_eV": {"adsorption energy": {"r²SCAN+rVV10": -3.851, "PBEsol": -4.64, "RPBE": -3.395}, "adsorption energy in the rearranged structure": {"r²SCAN+rVV10": -4.882}}, "not_found": ["RPBE has no barrier for hopping in the easiest direction, as it didn't converge on a saddle at the top of the path.", "The barrier for exchange with a surface atom isn't given in r²SCAN+rVV10, as its path slides an endless row of the surface partway, which only so small a cell allows.", "The barrier for exchange with a surface atom isn't given in PBEsol, as its path slides an endless row of the surface partway, which only so small a cell allows.", "The barrier for hopping in the easiest direction isn't given in r²SCAN+rVV10 and PBEsol, as a structure that it uses has a whole endless row of the surface slid along, which only so small a cell allows.", "The barrier for exchange with a surface atom isn't given in RPBE, as a structure that it uses has a whole endless row of the surface slid along, which only so small a cell allows."], "agreement_between_methods": ["The adsorption energy spans 1.245 eV among these 3 methods, or 31% of their mean size.", "They agree on the sign of each energy that more than one of them gives."], "sites_and_saddles_in_r²SCAN+rVV10": {"lowest site": {"nearest_neighbours_A": "1 Cu at 2.32, 1 Cu at 2.37, 1 Cu at 2.40, 1 Zr at 2.60", "height_over_the_clean_slab's_outermost_atom_A": 1.02, "most_displaced_atom_of_the_slab": "Cu, by 1.25 Å, with its neighbours 1 Cu at 2.42, 1 Cu at 2.47, 1 Cu at 2.48, 1 Cu at 2.56, 1 Cu at 2.67, 1 Cu at 2.75, 2 Zr at 2.75 Å", "adatom's_Bader_charge_e": -0.16, "adatom's_Hirshfeld_moment_muB": 1.96, "cell's_moment_muB": 1.73, "atoms_around_the_adatom_A": "Co 0.00 0.00 0.00; Cu -1.47 1.06 -1.45; Cu 1.65 0.75 -1.53; Cu -1.13 -1.55 -1.46; Zr 1.54 -1.83 -1.01; Cu 0.14 -0.39 -3.21; Zr 1.45 3.23 -1.03; Cu 0.10 2.09 -3.21; Cu -1.16 3.50 -1.56; Cu -2.44 -0.40 -3.25; Cu 3.92 -0.50 -1.21"}, "saddle of the hop, whose barrier isn't given": {"energy_over_the_lowest_site_eV": 0.733, "nearest_neighbours_A": "1 Cu at 2.26, 1 Zr at 2.48", "height_over_the_clean_slab's_outermost_atom_A": 1.4, "most_displaced_atom_of_the_slab": "Cu, by 1.34 Å, with its neighbours 1 Cu at 2.43, 2 Cu at 2.52, 1 Cu at 2.61, 1 Cu at 2.71, 1 Zr at 2.72, 1 Zr at 2.73, 1 Cu at 2.74 Å", "adatom's_Bader_charge_e": -0.26, "adatom's_Hirshfeld_moment_muB": 1.81, "cell's_moment_muB": 1.4, "adatom's_rough_share_of_the_motion_along_the_path": 0.94, "atoms_around_the_adatom_A": "Co 0.00 0.00 0.00; Cu -0.42 -0.24 -2.20; Zr 2.09 -0.14 -1.32; Cu -0.47 2.33 -1.76; Cu 0.84 -2.54 -1.53; Zr -2.85 -0.15 -1.43; Cu -1.60 -2.57 -1.55; Cu 2.05 2.48 -1.93; Cu 0.85 1.19 -3.67; Cu 0.90 -1.37 -3.76"}, "saddle of the exchange, whose barrier isn't given": {"energy_over_the_lowest_site_eV": 0.235, "nearest_neighbours_A": "1 Cu at 2.33, 1 Cu at 2.34, 1 Cu at 2.36, 1 Zr at 2.87, 1 Zr at 2.90", "height_over_the_clean_slab's_outermost_atom_A": 1.04, "most_displaced_atom_of_the_slab": "Cu, by 1.40 Å, with its neighbours 1 Co at 2.34, 2 Cu at 2.36, 1 Cu at 2.39, 1 Zr at 2.53, 1 Zr at 2.56 Å", "adatom's_Bader_charge_e": -0.21, "adatom's_Hirshfeld_moment_muB": 1.96, "cell's_moment_muB": 1.61, "adatom's_rough_share_of_the_motion_along_the_path": 0.01, "atoms_around_the_adatom_A": "Co 0.00 0.00 0.00; Cu -1.08 1.33 -1.58; Cu 2.07 -0.07 -1.09; Cu -1.24 -1.36 -1.47; Zr 1.32 2.38 -0.92; Zr 1.27 -2.46 -0.88; Cu 0.30 0.02 -3.12; Zr -3.61 1.45 -1.05; Cu -2.30 0.10 -3.32; Cu -3.63 -1.07 -1.67; Cu 0.14 -2.46 -3.33"}, "end of the exchange": {"place": "in the place of the atom that it pushed out", "nearest_neighbours_A": "1 Cu at 2.30, 1 Zr at 2.42, 1 Zr at 2.44, 1 Cu at 2.46, 1 Cu at 2.47, 2 Cu at 2.48", "height_over_the_clean_slab's_outermost_atom_A": -0.58, "most_displaced_atom_of_the_slab": "Cu, by 2.32 Å, with its neighbours 1 Co at 2.30, 1 Cu at 2.40, 1 Cu at 2.41, 1 Zr at 2.95, 1 Zr at 2.97 Å", "adatom's_Bader_charge_e": -0.41, "adatom's_Hirshfeld_moment_muB": 1.0, "cell's_moment_muB": 0.64, "atoms_around_the_adatom_A": "Co 0.00 0.00 0.00; Cu 1.22 0.03 1.95; Zr 0.12 -2.35 0.55; Zr 0.13 2.38 0.55; Cu -1.28 1.23 -1.70; Cu 1.25 1.24 -1.73; Cu -1.28 -1.28 -1.69; Cu 1.25 -1.27 -1.72; Cu -2.55 -0.05 0.14; Cu 2.59 -1.23 0.41; Cu 2.59 1.26 0.41; Cu -0.03 -0.02 -3.50; Cu -2.52 2.46 0.01; Cu -2.51 -2.57 0.01"}, "rearranged structure": {"energy_over_the_lowest_site_eV": -1.03, "nearest_neighbours_A": "1 Cu at 2.25, 1 Zr at 2.38, 1 Cu at 2.40, 1 Cu at 2.43, 1 Zr at 2.46", "height_over_the_clean_slab's_outermost_atom_A": -0.61, "most_displaced_atom_of_the_slab": "Cu, by 2.92 Å, with its neighbours 1 Cu at 2.40, 1 Cu at 2.42, 1 Cu at 2.45, 1 Cu at 2.47, 1 Cu at 2.69, 1 Cu at 2.72, 1 Zr at 2.82, 1 Zr at 2.89 Å", "adatom's_Bader_charge_e": -0.56, "adatom's_Hirshfeld_moment_muB": 0.6, "cell's_moment_muB": 0.7, "atoms_around_the_adatom_A": "Co 0.00 0.00 0.00; Cu -1.06 -0.95 1.75; Zr -0.06 2.30 0.61; Cu 1.15 1.24 -1.70; Cu 1.06 -1.30 -1.76; Zr 2.13 -1.02 0.70; Cu -1.38 1.27 -1.68; Cu -1.49 -1.27 -1.59; Cu -0.08 -2.57 0.17; Cu -2.65 0.16 0.20; Cu 2.47 1.51 0.38; Cu -0.21 0.00 -3.47; Cu -2.66 2.54 0.02; Zr -2.90 -2.51 0.54; Cu 3.51 -1.23 -1.74"}}, "in_the_other_searches": {"PBEsol": {"lowest site": {"nearest_neighbours_A": "1 Zr at 2.19", "size_of_the_adatom's_moment_muB": 0.69}, "saddle of the easiest hop": {"nearest_neighbours_A": "1 Zr at 2.20, 1 Cu at 2.22", "size_of_the_adatom's_moment_muB": 0.89}}, "RPBE": {"lowest site": {"nearest_neighbours_A": "1 Zr at 2.32, 1 Cu at 2.38", "size_of_the_adatom's_moment_muB": 1.31}}}, "clean_surface": {"work_function_eV": {"r²SCAN+rVV10": 3.65, "PBEsol": 3.7, "RPBE": 3.53}, "top_layer's_d_band_centre_from_the_Fermi_level_eV": {"r²SCAN+rVV10": {"Cu": -2.87, "Zr": 0.55}}}, "free_atom": {"moment_muB": {"r²SCAN+rVV10": 3.0, "PBEsol": 3.0, "RPBE": 3.0}}, "notes_on_the_results": {"doubts": ["r²SCAN+rVV10 converged on a lower minimum than the one given, which the search's last paths don't include, so it may have missed a lower site.", "The search met a structure in which the atom has gone beneath the surface, or displaced or reacted with its atoms, and which is 1.03 eV lower in r²SCAN+rVV10, 1.70 eV lower in PBEsol and 1.55 eV lower in RPBE. So any barriers are those of a metastable adatom, and the barrier to that structure, which wasn't calculated, may be lower.", "In r²SCAN+rVV10 a path between sites that is lower than the hop leads down into a rearranged structure, on the corrected potential. It wasn't counted as a hop, so the atom may well sink or react before it hops, and no rates are given.", "The methods give the adatom unlike spins at its lowest site, with 2.0 μB in r²SCAN+rVV10, 0.7 μB in PBEsol and 1.3 μB in RPBE."]}, "run_times": ["r²SCAN+rVV10 relaxation of a bulk metal in the DFT code (1 atoms): 8 s on 8 vCPUs (AMD EPYC).", "r²SCAN+rVV10 relaxation of a clean slab (80 atoms): 430 s on 16 vCPUs (AMD EPYC).", "search for sites and paths on the learned potential PET-OMat-S v1.0.0 (81 atoms): 1,315 s on 8 vCPUs (AMD EPYC).", "r²SCAN+rVV10 single points that steer the search in the DFT code, 30 runs (81 atoms): 16 to 45 s each on one H100.", "search for sites and paths on the learned potential PET-OMat-S v1.0.0, corrected to the DFT points so far, 21 runs (81 atoms): 378 to 2,433 s each on 16 vCPUs (AMD EPYC, Intel Xeon).", "r²SCAN+rVV10 points that settle a minimum, and its search for lower states, in the DFT code, 6 runs (81 atoms): 55 to 98 s each on one H100.", "r²SCAN+rVV10 points that settle a saddle, and its search for lower states, in the DFT code, 12 runs (81 atoms): 64 to 247 s each on one H100.", "search for sites and paths on the learned potential PET-OMat-S v1.0.0, corrected to the DFT points so far, 6 runs (81 atoms): 529 to 1,831 s each on 8 vCPUs (AMD EPYC, Intel Xeon).", "r²SCAN+rVV10 single point of a clean slab, with the search for lower states, in the DFT code, 2 runs (80 atoms): 33 to 35 s each on one H100.", "r²SCAN+rVV10 states of a free atom in the DFT code (1 atoms): 152 s on 8 vCPUs (AMD EPYC).", "r²SCAN+rVV10 single points for the adatom's vibrations in the DFT code, 2 runs (81 atoms): 70 to 79 s each on one H100.", "PBEsol relaxation of a bulk metal in the DFT code (1 atoms): 7 s on 8 vCPUs (AMD EPYC).", "PBEsol relaxation of a clean slab, 2 runs (80 atoms): 44 to 242 s each on 16 vCPUs (AMD EPYC, Intel Xeon).", "PBEsol single point of a clean slab, with the search for lower states, in the DFT code (80 atoms): 271 s on 16 vCPUs (Intel Xeon).", "PBEsol states of a free atom in the DFT code (1 atoms): 26 s on 8 vCPUs (AMD EPYC).", "PBEsol points that settle a minimum, and its search for lower states, in the DFT code, 4 runs (81 atoms): 35 to 49 s each on one H100.", "PBEsol points that settle a saddle, and its search for lower states, in the DFT code, 11 runs (81 atoms): 37 to 99 s each on one H100.", "PBEsol single points that steer the search in the DFT code, 21 runs (81 atoms): 15 to 41 s each on one H100.", "RPBE relaxation of a bulk metal in the DFT code (1 atoms): 6 s on 8 vCPUs (AMD EPYC).", "RPBE relaxation of a clean slab, 2 runs (80 atoms): 32 to 380 s each on 16 vCPUs (AMD EPYC).", "RPBE single point of a clean slab, with the search for lower states, in the DFT code (80 atoms): 592 s on 16 vCPUs (Intel Xeon).", "RPBE states of a free atom in the DFT code (1 atoms): 30 s on 8 vCPUs (AMD EPYC).", "RPBE points that settle a minimum, and its search for lower states, in the DFT code, 5 runs (81 atoms): 30 to 57 s each on one H100.", "RPBE points that settle a saddle, and its search for lower states, in the DFT code, 9 runs (81 atoms): 41 to 121 s each on one H100.", "RPBE single points that steer the search in the DFT code, 12 runs (81 atoms): 17 to 33 s each on one H100.", "r²SCAN+rVV10 relaxation of a clean slab (80 atoms): 16 s on one H100.", "PBEsol relaxation of a clean slab (80 atoms): 11 s on one H100.", "PBEsol single point of a clean slab, with the search for lower states, in the DFT code (80 atoms): 23 s on one H100.", "RPBE relaxation of a clean slab (80 atoms): 13 s on one H100.", "RPBE single point of a clean slab, with the search for lower states, in the DFT code (80 atoms): 22 s on one H100."]}